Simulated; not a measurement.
{"formula": "Li5La5Si4N12", "space_group": "P-4b2", "property": "effective masses", "method": {"name": "r²SCAN without spin–orbit coupling or phonons, as the bare bands' conductivity masses, averaged over each edge's carriers at 300 K", "program": "The DFT code and BoltzTraP2 26.3.1", "known_error": "We have no test on bands as narrow as its holes', whose masses depend strongly on the functional, and whose real carriers often hop as small polarons, while in our tests the electrons' masses of 12 semiconductors were 8% off HSE06's."}, "notes": ["A carrier's mass is the harmonic mean over directions.", "The distance to the next band is the least at one k-point, among the states within 0.1 eV of the edge.", "A density-of-states mass gives the effective density of states at 300 K, and can lie under the conductivity mass where a band isn't parabolic.", "Coordinates of k are in the reciprocal axes of the conventional cell.", "The remaining notes are on the crystal's structure and ground state.", "The gap in r²SCAN is typically 20 to 30% too narrow, by our tests."], "caution": "Some of these results are doubtful; see the notes after them.", "structure": {"cell": {"a": 11.043, "c": 5.586}, "sites": [["Li", "2c", 0, 0.5, 0], ["Li", "8i", 0.1153, 0.293, 0.1443], ["La", "2d", 0, 0.5, 0.5], ["La", "8i", 0.1178, 0.8773, 0.2672], ["Si", "8i", 0.1105, 0.7323, 0.7628], ["N", "4g", 0.2128, 0.7128, 0], ["N", "4h", 0.1722, 0.6722, 0.5], ["N", "8i", 0.0301, 0.3325, 0.8051], ["N", "8i", 0.1062, 0.8909, 0.734]], "relaxed_in": "r²SCAN", "starting_structure": "a calculated one from the Materials Project"}, "values": {"electron_mass_mₑ": 1.5, "electron_masses_by_direction_mₑ": {"in the ab plane": 2.9, "along c": 0.81}, "electron_density_of_states_mass_mₑ": 2.5, "effective_density_of_conduction_states_at_300_K_per_cm3": 1e+20, "conduction_bottom_at": "M", "distance_to_the_next_conduction_band_eV": 0.0, "hole_mass_mₑ": 8.7, "hole_masses_by_direction_mₑ": {"in the ab plane": 7.9, "along c": 11}, "hole_density_of_states_mass_mₑ": 7.5, "effective_density_of_valence_states_at_300_K_per_cm3": 5.1e+20, "valence_top_at": "Z", "distance_to_the_next_valence_band_eV": 0.0}, "ground_state": {"method": "r²SCAN", "program": "dft", "energy_above_hull_meV_per_atom": 0, "magnetic_order": "none"}, "notes_on_the_results": {"notes": ["Two bands meet at the conduction bottom, to within 5 meV.", "HSE06 puts the valence top near k = (0.27, 0.27, 0), so the holes' masses may differ from these."]}, "run_times": {"this_property": ["r²SCAN single point with band energies, 5 runs (52 atoms, 12 k-points): from 22 s (bands at 18 k-points) to 6.2 min (bands at 320 k-points) on 16 vCPUs (AMD EPYC), summing to 15 min.", "r²SCAN single point with band energies, 2 runs (52 atoms, 12 k-points): 26 s (bands at 1 k-point) and 28 s (bands at 3 k-points) on 4 vCPUs (AMD EPYC).", "BoltzTraP2, band interpolation and Boltzmann transport (52 atoms, 15 bands, 265 irreducible k-points): 6 s on 4 vCPUs (AMD EPYC).", "Together these used 4.1 vCPU-hours."]}}